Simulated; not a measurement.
{"formula": "CuCrZrS4", "space_group": "P2/m", "property": "magnetic ground state among collinear orders", "method": {"name": "r²SCAN", "program": "dft", "known_error": "On insulators without a U in our tests, it told rightly whether a magnet has a net moment or is an antiferromagnet in 124 of 135, missed measured ordered moments by 0.4 μB on average, and gave an order to 9 of 22 that really have none. Its competing phases and elements may have used any of our builds. Put on one zero, their energies agreed within 0.13 meV per atom in nine of ten, but about one magnetic run in fifty ended in another state."}, "notes": ["The moments are spins alone, and a site's is that within a sphere whose radius is about 0.4 of its atom's shortest bond.", "A label such as S3 counts that element's sites, in the structure's order."], "caution": "Some of these results are doubtful; see the notes after them.", "values": {"magnetic_order": "antiferromagnetic", "kind_of_order_is_decided_in_this_method": true, "net_moment_μB_per_formula_unit": 0.0, "site_moments_μB": {"Cr": [2.76, -2.76], "S3": [0.03, -0.03]}, "list_of_orders": [{"order": "the ground state's order (spins opposed in none of the Cr–Cr pairs at 3.59 Å, all at 5.67 Å, none at 6.02 Å and all at 6.08 Å)", "energy_meV_per_magnetic_atom": -7.1}, {"order": "spins opposed in none of the Cr–Cr pairs at 3.59 Å, all at 5.67 Å, all at 6.02 Å and all at 6.08 Å", "energy_meV_per_magnetic_atom": -6.3}, {"order": "spins opposed in none of the Cr–Cr pairs at 3.59 Å, none at 5.67 Å, none at 6.02 Å and all at 6.08 Å", "energy_meV_per_magnetic_atom": -5.8}, {"order": "spins opposed in none of the Cr–Cr pairs at 3.59 Å, none at 5.67 Å, all at 6.02 Å and all at 6.08 Å", "energy_meV_per_magnetic_atom": -5.1}, {"order": "parallel spins", "energy_meV_per_magnetic_atom": 0}, {"order": "spins opposed in all of the Cr–Cr pairs at 3.59 Å, none at 5.67 Å, all at 6.02 Å and none at 6.08 Å", "energy_meV_per_magnetic_atom": 12.1}]}, "structure": {"cell": {"a": 6.084, "b": 3.594, "c": 11.688, "beta": 91.95}, "sites": [["Cu", "1a", 0, 0, 0], ["Cu", "1h", 0.5, 0.5, 0.5], ["Cr", "2m", 0.0164, 0, 0.2579], ["Zr", "2n", 0.4967, 0.5, 0.243], ["S", "2m", 0.3175, 0, 0.1192], ["S", "2m", 0.3149, 0, 0.6281], ["S", "2n", 0.143, 0.5, 0.8632], ["S", "2n", 0.1747, 0.5, 0.3744]], "relaxed_in": "r²SCAN", "starting_structure": "a calculated one from the Materials Project"}, "ground_state": {"method": "r²SCAN", "program": "dft", "energy_above_hull_meV_per_atom": 85}, "notes_on_the_results": {"notes": ["By their coarse meshes of k-points, the list's energies can be several meV off.", "The crystal lies 85 meV per atom above another structure of this formula, one from the Materials Project in space group Imma.", "Spins are parallel out to 3.59 Å, and opposed in all of the Cr–Cr pairs at 5.67 Å and in none at 6.02 Å. The spins form (1 0 −1) layers 2.6 to 2.8 Å apart, two up and two down.", "This is the lowest state found from 17 collinear starts. The list's distances and energies, per Cr, are from rougher runs with fewer k-points, on the structure relaxed from parallel spins. With the full k-points, and relaxed only where that promised a gain, this state lies 7.0 meV per Cr below parallel spins. Relaxing this order promised next to no gain, so its structure is the one to which the parallel start relaxed. The list leaves out further states, from −1.4 up.", "Without a U, the gap in r²SCAN of a compound with moments on an open d shell can be several times too narrow."]}}